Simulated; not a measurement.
{"formula": "LaFeSi2", "space_group": "Cmcm", "property": "core-level shift in X-ray photoemission", "of": {"line": "Fe 2p", "reference": "LaFePO, in space group 129"}, "method": {"name": "r²SCAN without spin–orbit coupling, with a core electron lifted to the Fermi level on one atom in a supercell of 64 atoms, and the valence electrons relaxed (ΔSCF). Our own script subtracts the reference crystal's result", "program": "VASP 6.6.1", "known_error": "Our only tests on magnets were ten lines of Fe, Co, Ni, NiO, Co₃Sn₂S₂, CuBi₂O₄ and VN (to which r²SCAN gives moments), of which divalent Cu's lay 1.5 eV below the measured one, and the others from 0.7 below to 0.4 above, while in ionic oxides without moments most lines were about 1 eV too high."}, "notes": ["A positive shift is a higher binding energy than the reference's. The initial-state part is from the level's depth in the ground state, and the screening part is positive where the hole is screened less well than in the reference. Satellites, vibrations and surfaces are left out.", "The level's depth is from the crystal's own cell, and the screening part from two runs of the supercell with the same settings, with the hole and without. There the hole's atom is a species of its own, and the others may have softer PAW files.", "The reference was calculated at its structure as relaxed in r²SCAN.", "The remaining notes are on the crystal's structure and ground state.", "r²SCAN puts the magnetic metals Cr, Fe and Co too low in energy beside many of their compounds, so one that has been made can seem unstable, most of all where that element is among its competing phases.", "r²SCAN can give a metal moments that are too large, or that the real one lacks, and can choose the wrong order."], "caution": "Some of these results are doubtful; see the notes after them.", "values": {"binding_energy_from_the_fermi_level_eV": 706.91, "binding_energy_shift_eV": 0.11, "initial_state_part_eV": 0.18, "screening_part_eV": -0.07, "counted_from": "the Fermi level", "reference_counted_from": "the Fermi level"}, "structure": {"cell": {"a": 4.224, "b": 17.22, "c": 4.091}, "sites": [["La", "4c", 0, 0.1051, 0.25], ["Fe", "4c", 0, 0.7498, 0.25], ["Si", "4c", 0, 0.3158, 0.25], ["Si", "4c", 0, 0.4632, 0.25]], "relaxed_in": "r²SCAN", "starting_structure": "a calculated one from the Materials Project"}, "ground_state": {"method": "r²SCAN", "program": "our DFT code", "energy_above_hull_meV_per_atom": 3, "magnetic_order": "antiferromagnetic"}, "notes_on_the_results": {"notes": ["The spins were started in the crystal's antiferromagnetic order. The reference, LaFePO, is calculated with no moments allowed, so any shift includes what the moments themselves do. The calculated moment on Fe, if it is real, would split the line into a multiplet. That is left out, since the level is averaged over both spins, so a spectrum's tallest peak may lie elsewhere. The hole changes its atom's valence moment from 2.3 to 1.2 μB. A real line then has satellites, and this is the energy of its best screened part.", "The remaining notes are on the crystal's structure and ground state.", "In its magnetic order, a distortion strains the crystal by up to 0.8%, which is averaged out in the structure that is given."]}, "run_times": {"this_property": ["VASP, r²SCAN ground state with its core levels, 2 runs: 13 min (8 atoms, 648 k-points) and 5.2 h (16 atoms, 350 k-points, spin-polarised) on 16 vCPUs (AMD EPYC).", "VASP, r²SCAN ΔSCF core-level binding energy from a ground state and a core-hole run, 2 runs (64 atoms, 3×3×3 k-mesh): 51 min and 5.6 h (spin-polarised) on 16 vCPUs.", "Together these used 190 vCPU-hours.", "Its runs, timed or not, include those on its reference."]}}